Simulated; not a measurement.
{"formula": "KZn(BH4)Cl2", "space_group": "P2_1/m", "property": "refractive index and optical absorption", "method": {"name": "r²SCAN by independent particles, moved to HSE06's gap, without excitons, local fields, phonons or spin–orbit coupling", "program": "dft", "known_error": "In our tests on 54 crystals with direct gaps over 1.2 eV, it missed the refractive index measured below the gap by 3% on average, while Abbe numbers were about a quarter too high, and absorption near the edge was often only half the measured."}, "notes": ["The onsets rest on HSE06's gap, which is too narrow in such halides, and leave out excitons, which lower a real edge and so take back part of that error. In our tests on five, that gap lay from 1.5 eV under the measured edge of absorption to 0.3 above it.", "The remaining notes are on the crystal's structure and ground state.", "The gap in r²SCAN is typically 20 to 30% too narrow, by our tests."], "structure": {"cell": {"a": 6.414, "b": 6.007, "c": 8.331, "beta": 103.99}, "sites": [["K", "2e", 0.0031, 0.25, 0.2756], ["Zn", "2e", 0.4917, 0.25, 0.6681], ["B", "2e", 0.7196, 0.25, 0.9087], ["H", "2e", 0.6386, 0.25, 0.0247], ["H", "2e", 0.9125, 0.25, 0.9356], ["H", "4f", 0.3414, 0.5761, 0.1722], ["Cl", "2e", 0.1441, 0.25, 0.6645], ["Cl", "2e", 0.5571, 0.25, 0.4162]], "relaxed_in": "r²SCAN", "starting_structure": "a calculated one from the Materials Project"}, "values": {"refractive_index_at_long_wavelengths": 1.6, "electronic_permittivity": 2.57, "refractive_index_at_589_nm": 1.62, "refractive_index_at_589_nm_by_polarisation": {"along b": 1.6, "at 8° from a": 1.63, "nearly perpendicular to the ab plane": 1.64}, "birefringence_at_long_wavelengths": 0.043, "birefringence_at_589_nm": 0.045, "abbe_number": 45, "onset_of_direct_absorption_at_1_per_μm_eV": 6.53, "onset_above_band_gap_eV": 0.05, "onset_of_direct_absorption_at_10_per_μm_eV": 6.89, "direct_absorption_at_589_nm_per_μm": 0, "efficiency_of_an_ideal_solar_cell_0.5_μm_thick_by_direct_absorption_percent": 0.0}, "ground_state": {"method": "r²SCAN", "program": "dft", "energy_above_hull_meV_per_atom": 25, "magnetic_order": "none"}, "notes_on_the_results": {"notes": ["Every transition is moved up by 0.79 eV, which makes the least direct gap 6.50 eV, as in HSE06. That is also its band gap, to within 0.02 eV.", "The transition across r²SCAN's least direct gap, at Γ, is allowed: its Kane energy 2|p|²/m is 2.03 eV, as a mean over polarisations.", "Some polarisation reaches 1 per μm at 6.50 eV, and at 6.69 eV all of them do, a spread of 0.19 eV. The first polarisation lies along b and the last at 6° from c, 90° apart.", "Up to 13 eV, the mean ε₂, smoothed, has peaks of 3.7 at 9.3 eV and 3.8 at 10.9 eV."]}, "run_times": {"this_property": ["HSE06 single point with band energies (18 atoms, 18 k-points, bands at 6 k-points): 16 s on 16 vCPUs (AMD EPYC).", "r²SCAN single point with independent-particle optics, 2 runs (18 atoms, 60 k-points): 16 s (1 k-point for the optics, 42 empty bands) and 8.9 min (68 empty bands) on 4 vCPUs (AMD EPYC).", "Together these used 41 vCPU-minutes."]}}